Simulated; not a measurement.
{"formula": "Ba4Ga4SnSe12", "space_group": "P-42_1c", "property": "the band gap in LAK, TASK, mTASK or HLE17, semilocal stand-ins for a hybrid", "method": {"name": "a meta-GGA made for gaps, starting from the crystal as relaxed in r²SCAN+rVV10", "program": "VASP 6.6.1", "settings": {"functional": "HLE17"}, "run_in": "HLE17", "in_general": "Each meta-GGA is self-consistent on the ground state's structure and magnetic order, without spin–orbit coupling. Against measured gaps, our mean signed errors for s–p semiconductors and for insulators over 4.5 eV were: TASK +0.1 and −0.5 eV, mTASK +0.4 and +0.5, LAK −0.2 and −2.4, HLE17 −0.3 and −1.7, and r²SCAN −0.6 and −2.5. All were low for oxides with empty d shells, and TASK averaged −0.7 in oxides and fluorides. VASP gives the levels, and our own scripts find the band edges. Any check in GPAW calls Libxc through a wrapper of our own for LAK and HLE17, and makes some of its PAW files afresh.", "caveats": ["HLE17's authors scaled its exchange and correlation empirically, partly to match semiconductors' measured band gaps, and this crystal may have been among those used."]}, "values": {"band_gap_in_HLE17_in_eV": 1.7, "excess_of_the_least_direct_gap_over_the_band_gap_in_HLE17_in_eV": 0}, "structure": {"cell": {"a": 13.663, "c": 6.487}, "sites": [["Ba", "8e", 0.0207, 0.3062, 0.4534], ["Ga", "8e", 0.1431, 0.7556, 0.9477], ["Sn", "2a", 0, 0, 0], ["Se", "8e", 0.0138, 0.6417, 0.9559], ["Se", "8e", 0.0919, 0.8947, 0.7422], ["Se", "8e", 0.1961, 0.794, 0.2924]], "relaxed_in": "r²SCAN+rVV10", "starting_structure": "a measured one from the Crystallography Open Database"}, "notes_on_the_results": {"notes": ["Band gap in HLE17, by VASP, on the structure that r²SCAN+rVV10 gave: 1.70 eV, direct, at Γ.", "Band gap in r²SCAN+rVV10 itself, by our DFT code in the ground state: 1.93 eV, direct, at Γ."]}, "run_times": {"this_calculation": ["VASP, HLE17 ground state and band-edge search (42 atoms, 8 k-points): 77 min on 16 vCPUs (Intel Xeon)."]}}